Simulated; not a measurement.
{"formula": "MgRh6SiP3", "space_group": "P-6m2", "property": "Bader charges", "method": {"name": "r²SCAN, with Bader's analysis of the density", "program": "our DFT code", "known_error": "In our tests on over 100 crystals, our DFT code's and VASP's mean charges of an element differed by 0.01 e in the median, and by about 0.3 e at most, in perchlorates, where our DFT code's match a calculation with all the electrons."}, "notes": ["Sites are numbered by element in the order of the structure's list, and are given only where an element's atoms differ by 0.05 e or more.", "A Bader charge is not an oxidation state: in a salt it's usually smaller, and in an alloy it also counts how the atoms share the space.", "Our own script averages the atoms' charges, and gives any maximum of the density on a bond between two like atoms of a non-metal or metalloid to those atoms.", "Electrons between the atoms, as in an electride, count as an atom's unless the density has a maximum there."], "structure": {"cell": {"a": 7.067, "c": 3.501}, "sites": [["Mg", "1a", 0, 0, 0], ["Rh", "3j", 0.5361, 0.4639, 0], ["Rh", "3k", 0.1903, 0.8097, 0.5], ["Si", "1c", "1/3", "2/3", 0], ["P", "3k", 0.8122, 0.1878, 0.5]], "relaxed_in": "r²SCAN", "starting_structure": "a calculated one, made by putting other elements into a structure from the Materials Project or the Crystallography Open Database and relaxing it with the learned potential PET-OMat"}, "values": {"mean_charges_e": {"Mg": 1.66, "Rh": -0.3, "Si": 0.81, "P": -0.22}, "charges_of_unlike_sites_e": {"Rh1": -0.1, "Rh2": -0.51}, "mean_basin_volumes_Å3": {"Mg": 5.8, "Rh": 15.5, "Si": 9.6, "P": 14.3}}, "ground_state": {"method": "r²SCAN", "program": "our DFT code", "energy_above_hull_meV_per_atom": 0, "magnetic_order": "none"}, "run_times": {"this_property": ["Our DFT code, r²SCAN single point with Bader charges (11 atoms, 686 k-points): 54 s on 4 vCPUs (AMD EPYC)."]}}